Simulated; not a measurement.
{"formula": "LiSn", "space_group": "I4_1/amd", "property": "orbital make-up of the electronic states", "method": {"name": "r²SCAN, with Löwdin's projections of the states", "program": "our DFT code", "known_error": "In our tests on 61 crystals, our DFT code and VASP agreed within 0.05 eV on a centre and 1 point on a share nine times in ten, but another choice of orbitals often changes a share by 10 to 60% of itself, and typically moves a centre by 0.1 eV, or by 0.3 for an early metal's d and 0.7 for a metal's p."}, "notes": ["Our DFT code projects the states on free atoms' orbitals, made orthogonal by Löwdin's method, and our own script averages over energy, so counts and shares are approximate.", "A shell's centre is the mean energy of the middle 80% of its filled states, over all its element's atoms, and its marks are the means around their 10% and 90% points. Its count includes its share of the bonds, so a formally empty shell has one too.", "Energies are from the Fermi level, and states are counted down to −17 eV. A shell may have gaps between its marks, so its centre is a mean and needn't be a level. Weight in a distant band can pull a mark far out, and the centre too.", "Densities of states are of both spins, and are converged to about 5%, except beside narrow peaks and in dips. Those at the Fermi level are averaged over about 0.1 eV, so beside a steep edge they take in its tail.", "The rest of the states lies in shells that aren't named, such as most elements' outer s, or in no orbital, as between the atoms. Most metals' empty p shells aren't projected on, so their neighbours' counts and shares take in part of that weight.", "These states are calculated without spin–orbit coupling, which would split Sn 5p."], "values": {"filled_shells": {"Sn 5s": {"electrons_per_atom": 1.5, "centre_eV": -7.22, "lower_mark_eV": -9.8, "upper_mark_eV": -2.5}, "Sn 5p": {"electrons_per_atom": 3.0, "centre_eV": -2.76, "lower_mark_eV": -6.8, "upper_mark_eV": -0.7}}, "states_at_the_fermi_level_per_eV_per_atom": 0.24, "mean_states_per_eV_per_atom_in_ranges_from_the_fermi_level": {"−1.5 to 0 eV": 0.3, "−0.3 to 0 eV": 0.24, "0 to 0.3 eV": 0.22, "0 to 1.5 eV": 0.3}, "shares_at_the_fermi_level_percent": {"Sn 5p": 79, "Sn 5s": 12, "the rest": 8}, "states_at_the_fermi_level_per_eV_per_atom_of_its_element": {"Sn 5s": 0.06, "Sn 5p": 0.38}}, "structure": {"origin_choice": 2, "cell": {"a": 4.436, "c": 25.726}, "sites": [["Li", "4a", 0, 0.75, 0.125], ["Li", "8e", 0, 0.25, 0.0374], ["Sn", "4b", 0, 0.25, 0.375], ["Sn", "8e", 0, 0.25, 0.204]], "relaxed_in": "r²SCAN", "starting_structure": "a calculated one from the Materials Project"}, "ground_state": {"method": "r²SCAN", "program": "our DFT code", "energy_above_hull_meV_per_atom": 0, "magnetic_order": "none"}, "notes_on_the_results": {"notes": ["Within 1.5 eV of the Fermi level the density of states, per eV and atom and averaged over about 0.1 eV, is highest (0.41) at the lower end of that range. Within 1.5 eV of the Fermi level it is lowest (0.21) at +0.20 eV."]}, "run_times": {"this_property": ["Our DFT code, r²SCAN single point with density of states (12 atoms, 8×8×8 k-mesh, 15×15×15 k-mesh for the density of states): 31 s on 16 vCPUs (AMD EPYC)."]}}